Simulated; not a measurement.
{"title": "SiH₂(g) → SiH₂*, at two bonded surface atoms (bare Si and bare Si) on otherwise H-covered Si(110)", "sort": "addition to dangling bonds", "process": "epitaxy on Si from the vapour, or its doping, pretreatment or contamination", "equation": "SiH₂(g) → SiH₂*", "surface": "H-covered Si(110): unreconstructed. Each dangling bond bears H, except at the reacting site. The site is two bonded surface atoms (Si and Si), which are bare. What it costs to uncover a site isn't counted. In the equation, * marks a group on the surface.", "molecules": ["silylene"], "series": [{"series": "addition to dangling bonds, as the face changes (reaction: SiH₂(g) → SiH₂*; crystal: Si; cover of the other sites: H)", "what_changes": "the face", "here": "(110), at two bonded surface atoms (bare Si and bare Si)"}, {"series": "addition to dangling bonds, as the reaction changes (crystal: Si; face: (110); cover of the other sites: H; at two bonded surface atoms (bare Si and bare Si))", "what_changes": "the reaction", "here": "SiH₂(g) → SiH₂*"}, {"series": "addition to dangling bonds, as the crystal changes (reaction: SiH₂(g) → SiH₂*; face: (110); cover of the other sites: H; site: two bonded surface atoms)", "what_changes": "the crystal", "here": "Si, at two bonded surface atoms (bare Si and bare Si)"}, {"series": "addition to dangling bonds, as the site's atoms change (reaction: SiH₂(g) → SiH₂*; crystal: Si; face: (110); cover of the other sites: H; site: two bonded surface atoms)", "what_changes": "the site's atoms", "here": "at two bonded surface atoms (bare Si and bare Si)"}], "method": {"slab": "The slab has 5 atomic layers, and was built at the bulk's r²SCAN+rVV10 lattice constants. Its lowest layer is held, as is the underside's ending of H. The top's reconstruction and cover were chosen, and weren't tested against others. For this record DFT relaxed all but the 24 held atoms of the slab's 82 (Si₆₀H₂₂), in a periodic cell of 11.53 by 10.87 Å at 90° (1.25 nm²) that is 25 Å high.", "dft": "Plane-wave PAW DFT in our DFT code, with a cutoff of 510 eV (around which the plane waves fade out), a 2×2 mesh of k-points shifted from Γ by 0.5 and 0.5 of a step, Gaussian smearing of 0.02 eV and a dipole correction. Each gas is one molecule in a box, at the same cutoff. Structures were converged on r²SCAN+rVV10's own forces, to 0.03 eV/Å unless a doubt says otherwise, by our optimiser, in which a learned potential only chooses the next point. Each energy is then a single point with a search for lower electronic states, magnetic ones included. The values in HSE06-D3(BJ), rev-vdW-DF2 and RPBE are such single points on r²SCAN+rVV10's structures, and not those methods' own minima or saddles. RPBE has no dispersion term, so can put a state that dispersion binds, as it does a large adsorbed molecule, far too high.", "search": "Paths were searched with the potential PET-MAD (PET-MAD-S 1.6, learned from r²SCAN without spin), with D3(BJ) added. From 1 choice of reacting atoms it relaxed 80 poses with the bonds half made, tried to climb from 4 of them to saddles, and drove the bonds from 10 other starts, and found 10 paths, repeats included. One of the lowest paths was then tried in DFT. A lower path, or another reaction altogether, may exist. Any barrier between the gas and the path's start wasn't searched for in DFT.", "clusters": "A value “on a cluster” is the slab's in HSE06-D3(BJ), plus the named method's less HSE06-D3(BJ)'s on H14Si7, which is cut from each structure around the reacting atoms, with H on its 10 cut bonds. A gas is its own cluster. Those runs are our DFT code's, all-electron and scalar-relativistic, with the functionals in x2c-TZVPPall with added diffuse functions, and with no counterpoise correction. CCSD(T) is on restricted Hartree–Fock orbitals, with a frozen core and frozen natural orbitals, in x2c-TZVPPall, and MP2 adds the step to x2c-QZVPPall with diffuse functions, without extrapolating. Whatever the cluster leaves out, such as most of a molecule's binding by dispersion, stays the hybrid's. As a test of the cut, the change from r²SCAN+rVV10 to HSE06-D3(BJ) in the reaction energy differs by 0.01 eV between cluster and slab, or 0% of that value.", "zero_point_terms": "They are harmonic, from the vibrations of 11 atoms at and around the reacting bonds, with all the others held. Each is for r²SCAN+rVV10's own states, and needn't suit a method whose value is between others."}, "known_errors": ["This sort of step missed our check against measurements. Against the measured activation energy of acetylene's sticking on Si(001), with zero-point terms added and the lowest of our mechanisms, r²SCAN+rVV10 was 0.50 eV too low (311% of its size). On the same structures the error was 0.48 eV (302%) in HSE06-D3(BJ), 0.41 eV (255%) in rev-vdW-DF2, 0.01 eV (6%) in RPBE. An apparent activation energy of sticking is only a rough measure of the saddle's energy from the gas.", "In 94 random steps of this kind, a second search with two to four times the tries found a path more than 0.1 eV lower, or one with no barrier, in 6, where barriers averaged 1.0 eV. Six slower ones hadn't ended, and neither search can find a mechanism that wasn't among its routes.", "On our structures, mostly of non-metals, VASP's single points repeated 133 of r²SCAN+rVV10's barriers to 0.008 eV on average (1% of their mean size), and 159 reaction energies to 0.012 eV (1%). A finer k-mesh moved such values by under 0.01 eV on average (under 1%), and by 0.17 eV at most.", "Energies are electronic ones, extrapolated to no smearing, with no zero-point, thermal or entropy terms and no spin–orbit coupling. They hold for this slab and coverage, and the slab's size wasn't varied for this case."], "doubts": ["Some of these results are doubtful; see the notes after them."], "reacting_bonds": {"site_and_mechanism": "the Si atom bridges the two sites", "bonds_to_form": ["Si83–Si5", "Si83–Si2"]}, "outcome": "No barrier was found along this path. DFT followed it downhill to the reacted state. It starts 0.43 eV below the reactants apart, with the gas's nearest atom 2.9 Å from one of the surface's.", "values": [{"quantity": "barrier from the path's start to its end", "definition": "No saddle was found, in r²SCAN+rVV10. The other methods didn't test that.", "eV": {"r²SCAN+rVV10": 0.0}}, {"quantity": "reaction energy", "definition": "The energy of the path's end less that of the reactants apart. It's negative where the step releases energy. The product is the minimum in which this path ends, and may not be the lowest.", "eV": {"r²SCAN+rVV10": -3.54, "CCSD(T) on a cluster": -3.22, "HSE06-D3(BJ)": -3.48, "rev-vdW-DF2": -3.1, "RPBE": -2.77, "ωB97M-V on a cluster": -3.14}, "agreement": "The slab's 3 methods with dispersion agree on the sign, and span 0.44 eV, or 12% of r²SCAN+rVV10's value. RPBE, without dispersion, has the same sign as r²SCAN+rVV10.", "zero_point_term_to_add_eV": {"r²SCAN+rVV10": 0.18}}], "states": {"about": "All of these are r²SCAN+rVV10's, unless a key names another method. An atom's number is its place in the cell, and a bonded neighbour is any atom within about 1.3 times the sum of the covalent radii, which at a saddle can be a mere contact. Energies count from the surface before the step, with any arriving gas far away. Stiff vibrations are the harmonic ones above 1300 cm⁻¹, of the atoms around the reacting bonds alone. Bader's charges are left out where their basins were doubtful, and on a slab with covalent bonds between like atoms, where their signs can mislead. Löwdin's are on another scale, and are too positive by the electrons that their orbitals miss, as their mean shows. A slab's gap and edges are those of the whole thin slab at its k-points, surface states and underside included, so they aren't the material's own. Those points omit Γ, so they can overstate even the slab's gap, and serve only to compare states. Where a molecule has no bound empty level, its LUMO is a state of its box. The dipole is the whole cell's, and is positive where its positive end is on top.", "in_order": [{"state": "the surface before the step", "is": "a minimum", "stiff_vibrations_per_cm": [2136, 2160], "bonded_neighbours_Å": {"Si2": "Si5 2.28, Si4 2.37, Si14 2.41", "Si5": "Si2 2.28, Si17 2.32, Si3 2.34"}, "loewdin_charges_e": {"Si2": -0.14, "Si5": 0.22, "mean of all atoms": 0.04}, "gap_eV": {"r²SCAN+rVV10": 1.0, "HSE06-D3(BJ)": 1.41}, "band_edges_from_the_vacuum_eV": {"r²SCAN+rVV10": {"highest_filled": -5.14, "lowest_empty": -4.15}, "HSE06-D3(BJ)": {"highest_filled": -5.35, "lowest_empty": -3.94}}, "dipole_e_Å": -0.07}, {"state": "the arriving gas", "is": "a molecule of SiH₂", "stiff_vibrations_per_cm": [2040, 2044], "bonded_neighbours_Å": {"Si83": "H85 1.52, H84 1.52"}, "loewdin_charges_e": {"Si83": 0.29, "mean of all atoms": 0.05}, "homo_lumo_gap_eV": {"r²SCAN+rVV10": 2.58, "HSE06-D3(BJ)": 3.01}}, {"state": "the path's start", "is": "no minimum, but the point from which DFT's free relaxation began, as the potential's search placed it", "energy_eV": -0.43, "lengths_Å": {"Si83–Si5": 4.02, "Si83–Si2": 3.61}}, {"state": "the path's end", "is": "a minimum", "energy_eV": -3.54, "lengths_Å": {"Si83–Si5": 2.33, "Si83–Si2": 2.33}, "stiff_vibrations_per_cm": [2153, 2154, 2196, 2223], "bonded_neighbours_Å": {"Si2": "Si14 2.33, Si83 2.33, Si5 2.34, Si4 2.34", "Si5": "Si83 2.33, Si17 2.33, Si2 2.34, Si3 2.34", "Si83": "H85 1.48, H84 1.48, Si5 2.33, Si2 2.33"}, "loewdin_charges_e": {"Si2": -0.04, "Si5": -0.04, "Si83": 0.36, "mean of all atoms": 0.04}, "gap_eV": {"r²SCAN+rVV10": 1.91, "HSE06-D3(BJ)": 2.34}, "dipole_e_Å": 0.05}]}, "structures": {"about": "Positions in Å of the reacting groups and the atoms that hold them, with the vacuum along +z. The slab is periodic in its plane, so two bonded atoms may be printed a cell apart. The minima and saddles are r²SCAN+rVV10's.", "the path's start": "Si2 3.78 1.27 15.29; Si3 7.66 1.36 14.86; Si4 1.94 2.72 14.89; Si5 5.61 2.43 14.55; Si14 3.88 0.07 13.14; Si17 5.75 4.14 12.98; Si83 4.82 2.59 18.49; H84 4.06 1.62 19.37; H85 3.63 3.54 18.40", "the path's end": "Si2 3.84 1.37 14.81; Si3 7.67 1.34 14.82; Si4 1.94 2.73 14.82; Si5 5.77 2.71 14.80; Si14 3.83 -0.09 12.99; Si17 5.78 4.17 12.99; Si83 4.81 2.04 16.82; H84 5.72 1.22 17.65; H85 3.90 2.87 17.65"}, "notes_on_the_results": {"doubts": ["The single point of the arriving gas has a force of 0.24 eV/Å, where the run that made its structure had 0.01."]}, "run_times": ["relaxations with the learned potential PET-MAD and D3(BJ) (82 atoms): 29 s on 8 vCPUs (AMD EPYC).", "search for the step's paths with the learned potential PET-MAD and D3(BJ) (85 atoms): 499 s on 16 vCPUs (AMD EPYC).", "r²SCAN+rVV10 relaxation in our DFT code, with the learned potential PET-MAD choosing the steps (82 atoms): 37 s on 16 vCPUs (AMD EPYC).", "r²SCAN+rVV10 single point in our DFT code, with a search for lower electronic states, 3 runs (82 to 85 atoms): 46 to 81 s each on 16 vCPUs (AMD EPYC).", "r²SCAN+rVV10 relaxation of a molecule in our DFT code, with the learned potential PET-MAD choosing the steps (3 atoms): 16 s on 8 vCPUs (AMD EPYC).", "r²SCAN+rVV10 single point of a molecule in our DFT code, with a search for lower electronic states (3 atoms): 55 s on 8 vCPUs (AMD EPYC).", "r²SCAN+rVV10 search for saddles and their ends in our DFT code, with the learned potential PET-MAD choosing the steps (85 atoms): 145 s on 16 vCPUs (AMD EPYC).", "rev-vdW-DF2 single point of a molecule in our DFT code, with a search for lower electronic states (3 atoms): 14 s on 8 vCPUs (AMD EPYC).", "RPBE single point of a molecule in our DFT code, with a search for lower electronic states (3 atoms): 8 s on 8 vCPUs (AMD EPYC).", "HSE06-D3(BJ) single point of a molecule in our DFT code, with a search for lower electronic states (3 atoms): 20 s on 8 vCPUs (AMD EPYC).", "rev-vdW-DF2 single point in our DFT code, with a search for lower electronic states, 2 runs (82 to 85 atoms): 39 to 43 s each on 16 vCPUs (AMD EPYC).", "RPBE single point in our DFT code, with a search for lower electronic states, 2 runs (82 to 85 atoms): 27 to 32 s each on 16 vCPUs (AMD EPYC).", "HSE06-D3(BJ) single point in our DFT code, with a search for lower electronic states, 2 runs (82 to 85 atoms): 14 to 18 s each on one H200.", "r²SCAN+rVV10 force constants by finite differences in our DFT code, 2 runs (82 to 85 atoms): 259 to 574 s each on 16 vCPUs (AMD EPYC, Intel Xeon).", "r²SCAN+rVV10 force constants by finite differences in our DFT code (3 atoms): 43 s on 8 vCPUs (AMD EPYC).", "single points of a molecule or a capped cluster in HSE06-D3(BJ), ωB97M-V, r²SCAN+rVV10, in a triple-zeta basis, in our DFT code, 3 runs (3 to 21 atoms): 4 to 72 s each on 8 vCPUs (AMD EPYC, Intel Xeon).", "CCSD(T) of a molecule or a capped cluster in a triple-zeta basis, with MP2 in a quadruple-zeta one, in our DFT code, 2 runs (18 to 21 atoms): 45 to 183 s each on 16 vCPUs (AMD EPYC, Intel Xeon).", "CCSD(T) of a molecule or a capped cluster in a triple-zeta basis, with MP2 in a quadruple-zeta one, in our DFT code (3 atoms): 5 s on 8 vCPUs (AMD EPYC)."]}